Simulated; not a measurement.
{"formula": "Cu3Au12Zn", "space_group": "P4/mmm", "property": "optical response and colour of a metal", "method": {"name": "r²SCAN", "program": "dft", "known_error": "In our tests on 21 metals, its reflectance near 633 nm missed the measured one by 4 percentage points in the median, but by 19 to 28 in copper, TiN and AuAl₂, and in an earlier test by 38 in VN."}, "notes": ["The spectrum is that of independent particles, without local fields or spin–orbit coupling. The free electrons' damping isn't calculated, but taken as 0.1 eV. The transitions between bands are smeared by 0.1 eV, and their lifetimes, which would smooth peaks and dips, are left out.", "A reflectance is a flat surface's at normal incidence, and the colour is that of its mirror reflection in daylight. They and ε are means over polarisations. The film is free-standing and has that mean ε, and the sunlight is AM1.5G. The sphere is far smaller than the wavelength, and a value for a range is a mean over photon energy.", "r²SCAN puts the filled d bands of Au too high, so any transitions from them begin too low, in a true metal by some tenths of an eV.", "The lowest plasmon is taken as the first energy at which ε₁ rises through zero with an ε₂ under 2, or under 5 if that zero is sharp."], "structure": {"cell": {"a": 4.03, "c": 16}, "sites": [["Cu", "1a", 0, 0, 0], ["Cu", "2g", 0, 0, 0.2475], ["Au", "1c", 0.5, 0.5, 0], ["Au", "1d", 0.5, 0.5, 0.5], ["Au", "2h", 0.5, 0.5, 0.2485], ["Au", "4i", 0, 0.5, 0.1241], ["Au", "4i", 0, 0.5, 0.373], ["Zn", "1b", 0, 0, 0.5]], "relaxed_in": "r²SCAN", "starting_structure": "a calculated one from the Alexandria database"}, "values": {"unscreened_plasma_energy_of_free_electrons_eV": 7.1, "least_unscreened_plasma_energy_over_polarisations_eV": 6.9, "polarisation_of_plasmon_and_onset": "none, as they are those of the mean ε", "lowest_plasmon_eV": null, "interband_onset_eV": null, "reflectance_percent": {"450 nm": 44, "550 nm": 59, "633 nm": 81, "650 nm": 84}, "permittivity_at_633_nm": {"ε1": -11, "ε2": 4.5}, "interband_ε2": {"0.5 eV": 145, "0.75 eV": 34, "1 eV": 14, "1.25 eV": 7.5, "1.5 eV": 4.1, "2 eV": 4.0, "3 eV": 9.6, "5 eV": 4.6}, "plasmonic_quality_−ε1/ε2_at_633_nm": 2.4, "colour_CIELAB": {"L*": 82, "a*": 12, "b*": 17, "C*": 21}, "sunlight_absorbed_by_an_opaque_piece_percent": 22, "daylight_through_a_10_nm_film_percent": 52, "width_of_hyperbolic_range_eV": 0.0, "absorption_of_a_small_sphere_in_water_um2_per_um3": {"400 to 700 nm": 29, "700 to 1350 nm": 1.2}, "mean_interband_ε2_from_800_to_2500_nm": 27}, "ground_state": {"method": "r²SCAN", "program": "dft", "energy_above_hull_meV_per_atom": 16, "magnetic_order": "none"}, "notes_on_the_results": {"notes": ["The free electrons' plasma energy is 7.10 eV (7.2 across c and 6.9 along c). The mean ε₁ first rises through zero at 5.60 eV, but with an ε₂ of 4.4 that is too damped to count as a plasmon. With such a loss a zero counts only if its width is under a fifth of its energy, and this one's width is more than that energy. The mean ε has no plasmon up to 24 eV.", "Up to 8 eV, the mean ε₂ of the transitions between bands has a local peak of 9.6 at 3.0 eV. It is already over 1 at 0.3 eV, the lowest energy that is looked at, so no onset is given.", "Between 0.5 and 5 eV, a small sphere of it in water absorbs with its most prominent peak at 2.32 eV, where its cross-section for each volume is 42 μm² per μm³ and ε is −4.2 + 5.8i for the polarisation that absorbs most. By 5 eV that cross-section has risen further, to 82. The sphere's plasmon needs ε₁ near −3.5 and a small ε₂."]}, "run_times": {"this_property": ["r²SCAN single point with independent-particle optics (16 atoms, 256 k-points, 128-point k-mesh for the optics, 234 bands, k·p interpolation between the k-points): 5.5 min on 4 vCPUs (Intel Xeon)."]}}